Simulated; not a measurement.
{"formula": "Li3Mn2TiSe6", "space_group": "C2/m", "property": "relaxed structure and formation energy", "method": {"name": "r²SCAN", "program": "dft", "known_error": "On magnetic metals in our tests, it missed measured formation enthalpies by 0.08 eV per atom and volumes by 2% on average. Its competing phases and elements may have used any of our builds. Put on one zero, their energies agreed within 0.13 meV per atom in nine of ten, but about one magnetic run in fifty ended in another state."}, "notes": ["A learned potential took the relaxation's first steps, and DFT finished it. No distortion of lower symmetry was looked for, except any that an order of spins or orbitals brings, so the crystal may be unstable against one.", "The hull is built from a list of measured and predicted phases of these elements, in the same method. Most of those were relaxed by a learned potential and then loosely by DFT, which in a few left the potential's cell as it was.", "In our tests the cohesive energies of 22 transition metals missed by 0.4 eV per atom on average, and a compound carries its elements' errors in proportion.", "The states at the Fermi level are averaged over about 0.1 eV.", "A label such as Li1 counts that element's sites, in the structure's order.", "Our list of phases has no other structure of this formula, so none was compared.", "Without a U, r²SCAN can turn an insulating sulfide or selenide with moments into a metal, as r²SCAN did GaV₄S₈ in our tests, though most such metals had no gap in HSE06 either.", "r²SCAN can give a metal moments that are too large, or that the real one lacks, and can choose the wrong order."], "values": {"formation_energy_eV_per_atom": -1.168, "energy_above_hull_meV_per_atom": 13, "cohesive_energy_eV_per_atom": 3.75, "band_gap_eV": 0.0, "states_at_fermi_level_per_eV_per_atom": 0.33, "unenhanced_sommerfeld_coefficient_mJ_per_K2_per_mol_of_atoms": 0.78, "density_g_per_cm3": 4.69, "volume_Å3_per_atom": 19.25, "magnetic_order": "ferromagnetic", "kind_of_order_is_decided_in_this_method": true, "net_moment_μB_per_formula_unit": 9.0, "dimensions_of_bonding": 3, "is_polar": false, "nearest_neighbours_Å": {"Ti–Se": 2.57, "Mn–Se": 2.64, "Li–Se": 2.72}, "neighbours": {"Li1": "6 Se (4 at 2.72 and 2 at 2.78 Å) [LiSe₆ octahedron, angles 85 to 95°]", "Li2": "6 Se (2 at 2.72, 2 at 2.74 and 2 at 2.77 Å) [LiSe₆ octahedron, angles 84 to 94°]", "Mn": "6 Se (4 at 2.64 and 2 at 2.65 Å) [MnSe₆ octahedron]", "Ti": "6 Se (2 at 2.57 and 4 at 2.58 Å) [TiSe₆ octahedron]", "Se1": "1 Ti at 2.57 Å, 2 Mn at 2.64 Å and 3 Li (2 at 2.74 and 1 at 2.78 Å)", "Se2": "1 Ti at 2.58 Å, 2 Mn at 2.64 and 2.65 Å and 3 Li (2 at 2.72 and 1 at 2.77 Å)"}, "shortest_distances_of_other_pairs_Å": {"Li–Li": 3.73, "Mn–Ti": 3.75, "Mn–Mn": 3.75, "Li–Mn": 3.82, "Li–Ti": 3.83}, "lowest_mixture_of_other_formulas": [{"formula": "Li2TiSe3", "space_group": "C2/m", "share_of_atoms": 0.5, "formation_energy_eV_per_atom": -1.364, "structure_is_from": "Alexandria"}, {"formula": "MnSe", "space_group": "F-43m", "share_of_atoms": 0.25, "formation_energy_eV_per_atom": -0.94, "structure_is_from": "the Materials Project"}, {"formula": "Li2Se", "space_group": "Fm-3m", "share_of_atoms": 0.125, "formation_energy_eV_per_atom": -1.429, "structure_is_from": "the Materials Project"}, {"formula": "MnSe2", "space_group": "P-3m1", "share_of_atoms": 0.125, "formation_energy_eV_per_atom": -0.675, "structure_is_from": "our own calculations"}], "energy_above_that_mixture_meV_per_atom": 13}, "structure": {"cell": {"a": 6.489, "b": 11.267, "c": 6.679, "beta": 108.85}, "sites": [["Li", "2a", 0, 0, 0], ["Li", "4g", 0, 0.3316, 0], ["Mn", "4h", 0, 0.1666, 0.5], ["Ti", "2d", 0, 0.5, 0.5], ["Se", "4i", 0.2524, 0, 0.7331], ["Se", "8j", 0.241, 0.3372, 0.7339]], "relaxed_in": "r²SCAN", "before_relaxation": {"source": "a calculated one from the Alexandria database", "space_group": "C2/m", "cell": {"a": 6.482, "b": 11.271, "c": 6.69, "beta": 108.77}, "sites": [["Li", "2a", 0, 0, 0], ["Li", "4g", 0, 0.3305, 0], ["Mn", "4h", 0, 0.1662, 0.5], ["Ti", "2d", 0, 0.5, 0.5], ["Se", "4i", 0.2495, 0, 0.7333], ["Se", "8j", 0.2427, 0.3356, 0.7324]]}}, "notes_on_the_results": {"notes": ["Through its 6 Se, each Li shares edges with 6 Li, 4 Mn and 2 Ti, and corners with 4 Mn and 2 Ti. Through its 6 Se, Mn shares edges with 6 Li, 3 Mn and 3 Ti, and corners with 6 Li. Through its 6 Se, Ti shares edges with 6 Li and 6 Mn, and corners with 6 Li.", "The formation energy is relative to bcc Li, antiferromagnetic δ-Mn (lower in r²SCAN than its usual form), ω-Ti (lower in r²SCAN than its usual form) and trigonal Se.", "The MnSe in the mixture lies 40 meV per atom below its usual form, which is in space group Fm-3m (COD 1541251).", "The MnSe₂ in the mixture lies 47 meV per atom below a measured form, which is in space group Pa-3 (COD 1010097)."]}, "run_times": {"relaxation_and_ground_state": ["The learned potential PET-OMat, first guess at the structure, which DFT may not use (12 atoms): 8 s on 4 vCPUs (AMD EPYC).", "r²SCAN single point (12 atoms, 36 k-points, spin-polarised): 23 s on 4 vCPUs (Intel Xeon).", "r²SCAN single point, 17 runs (spin-polarised): from 6 s (12 atoms, 180 k-points, light settings) to 2.1 min (24 atoms, 224 k-points) on 16 vCPUs, summing to 10 min.", "r²SCAN relaxation, 2 runs (spin-polarised): 56 s (12 atoms, 192 k-points, 6 steps) and 1.7 min (24 atoms, 90 k-points, 8 steps) on 16 vCPUs (Intel Xeon).", "r²SCAN single point with band energies, 2 runs (12 atoms, 448 k-points, spin-polarised): 56 s (bands at 18 k-points) and 81 s (bands at 282 k-points) on 16 vCPUs (Intel Xeon).", "Together these used 4.0 vCPU-hours."]}}